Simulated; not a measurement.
{"material": "AlN with Zn on 25% of the cation sites and Ta on 12.5% of the cation sites, stress-free", "series": ["AlN with 12 X on cation sites and 6 Ta on cation sites, in a cell of 48 formula units, stress-free: the element X changes", "AlN with 12 Zn on cation sites and 6 X on cation sites, in a cell of 48 formula units, stress-free: the element X changes", "AlN with 2n Zn on cation sites and n Ta on cation sites, in a cell of 48 formula units, stress-free: the number n changes"], "method": "Plane-wave PAW DFT in our DFT code, with static nuclei, in a neutral periodic cell of 48 formula units, Al30Zn12Ta6N48. Structures were searched with the learned potential PET-MAD, which also proposed the steps, and relaxed on r²SCAN+rVV10's forces at the k-point (¼, ¼, ¼). Values in r²SCAN, PBEsol and LDA are each relaxed again in that functional, on its own lattice, and HSE06's are single points on the r²SCAN+rVV10 structures. Energies, gaps and charges are taken on four k-points that include Γ, after a search for lower electronic states, which also tries spin in the main method, and in the others if the gap is narrow. A gap is between the last filled and the first empty level there, a defect's included. The smooth cutoff is centred at 570 eV, or 510 eV in HSE06. The cell's size and c/a are free, and it keeps its hexagonal shape. The cations are in one fixed quasi-random arrangement. Coordinations are Hoppe's effective ones, with their weighted bond lengths. The dopants' and vacancies' sites aren't searched again in the reversed state, so it can differ in energy. Uniform reversal is a climbing elastic band on which the columns of atoms along c are held in step. The atoms are otherwise free. A barrier is its top over the starting state. That top wasn't tested for a second unstable direction, so a lower way may lie beside it. The polarisation is half the charge that a reversal moves along c, by Berry phases. Those phases, and the images' and the reversed state's energies, are at (¼, ¼, ¼). The steepest slope is the field along c at which the band's own path would run downhill throughout. Nothing is relaxed in a field, so it only estimates the intrinsic coercive field. Real films switch by nuclei and moving walls, at lower fields. The free path holds no atoms, and its barrier depends on the cell's size. It was searched with PET-MAD, on which its way between the saddles rests. The other methods have only the saddle that is highest in the main one.", "known_errors": ["The checks against measurements give mean differences, for r²SCAN+rVV10 unless another method is named. Our marks were set beforehand. A value's is in brackets, and changes between compositions or stresses have to be within 50% of their size, with 80% going the right way.", "The polarisation, against the remanent one of AlScN, AlBN, AlYN, AlGdN, GaScN and ZnMgO films: 7% off on 15 values (mark 10%); the changes are 37% off; 6 of 6 go the right way. This met our marks.", "The steepest slope of a uniform reversal's energy against its polarisation, in stress-free cells, against alloy films' coercive fields: 4.0 times as large on 9 values (mark 50%). This missed our marks. In clamped AlScN it's 6 times. Films switch by nuclei and moving walls.", "That slope's relative changes, against those of coercive fields: the changes are 39% off; 12 of 14 go the right way. This met our marks.", "Barriers have no measured values. Other dopants weren't checked, nor the effects of vacancies.", "VASP's r²SCAN+rVV10 differs by 1% on 6 barriers (of 228 meV per formula unit on average).", "In undoped crystals, on 24 barriers (of 409 meV per formula unit on average), the differences from the RPA are 3% for r²SCAN+rVV10, 4% for r²SCAN, 8% for PBEsol, 4% for LDA and 2% for HSE06.", "The free path is searched twice, the second time harder, and the lower sound one is kept. ", "Our DFT code warns that the Berry phases' mesh is coarse, but 2×2×4 k-points changed 7 polarisations by 0.2% at most.", "Another quasi-random arrangement of the dopants changed 12 uniform barriers by 4% on average, and 19 meV per formula unit at most."], "starting_state": {"r²SCAN+rVV10": {"a_A": 3.187, "c_A": 5.076, "c_over_a": 1.593, "mean_u": 0.3824, "least_and_most_buckling_of_a_column_A": [0.46, 0.7], "volume_per_cation_site_A3": 22.33, "by_element": {"Al": {"coordination": 3.9, "bond_A": 1.892, "bader_charge_e": 2.5}, "Ta": {"coordination": 3.9, "bond_A": 1.947, "bader_charge_e": 2.51}, "Zn": {"coordination": 3.8, "bond_A": 2.016, "bader_charge_e": 1.11}, "N": {"coordination": 3.8, "bond_A": 1.925, "bader_charge_e": -2.15}}}, "gap_eV": {"r²SCAN+rVV10": 1.44, "HSE06": 2.3}}, "uniform_reversal": {"by the layered hexagonal structure": {"motion": "Each buckled layer flattens, and buckles the other way.", "barrier_meV_per_formula_unit": {"r²SCAN+rVV10": 161.6, "r²SCAN": 172.6, "PBEsol": 133.5, "LDA": 131.5, "HSE06": 159.7}, "polarisation_uC_per_cm2": {"r²SCAN+rVV10": 127.4, "r²SCAN": 127.2, "PBEsol": 126.5, "LDA": 128.3}, "steepest_slope_as_a_field_there_and_back_MV_per_cm": {"r²SCAN+rVV10": [19.7, 19.6], "r²SCAN": [21.1, 20.9], "PBEsol": [16.5, 16.5], "LDA": [16.4, 16.4]}, "reversed_state's_energy_meV_per_formula_unit": {"r²SCAN+rVV10": -5.7, "r²SCAN": -5.5, "PBEsol": -5.5, "LDA": -5.7}, "r²SCAN+rVV10": {"anions'_mean_travel_against_the_cations_A": 1.193, "effective_charge_of_an_anion_over_that_travel_e": -2.98, "images": {"charge_switched_uC_per_cm2": [0.0, 7.3, 18.0, 33.6, 55.7, 85.3, 125.8, 167.4, 197.8, 219.9, 235.8, 246.9, 254.8], "energy_meV_per_formula_unit": [0.0, 11.4, 40.5, 79.8, 118.0, 147.7, 161.3, 148.4, 116.7, 76.2, 35.4, 6.0, -5.7], "largest_force_left_eV_per_A": 0.05}}, "top": {"r²SCAN+rVV10": {"a_A": 3.355, "c_A": 4.342, "c_over_a": 1.294, "mean_u": 0.4987, "least_and_most_buckling_of_a_column_A": [-0.01, 0.01], "volume_per_cation_site_A3": 21.17, "by_element": {"Al": {"coordination": 4.3, "bond_A": 1.946, "bader_charge_e": 2.52}, "Ta": {"coordination": 4.6, "bond_A": 2.002, "bader_charge_e": 2.55}, "Zn": {"coordination": 4.3, "bond_A": 2.054, "bader_charge_e": 1.15}, "N": {"coordination": 4.3, "bond_A": 1.976, "bader_charge_e": -2.18}}}, "gap_eV": {"r²SCAN+rVV10": 1.03, "HSE06": 1.86}}}}, "lowest_free_path_found": {"search": "PET-MAD relaxed 10 paths, towards 1 reversed state. The one that was kept, by its r²SCAN+rVV10 top, began as the route by the layered hexagonal structure, taken by single columns. It has 16 high summits in PET-MAD, of which r²SCAN+rVV10 refined 1.", "barrier_meV_per_formula_unit": {"r²SCAN+rVV10": 71.6, "r²SCAN": 67.5, "PBEsol": 69.7, "LDA": 73.2, "HSE06": 66.0}, "r²SCAN+rVV10": {"barrier_eV_per_cell": 3.44, "barrier_over_the_lowest_uniform_one": 0.44, "columns_at_the_top": {"under a fifth of the way": 7, "on their way": 1, "over four fifths of the way": 16}}, "top": {"r²SCAN+rVV10": {"a_A": 3.198, "c_A": 5.135, "c_over_a": 1.606, "mean_u": 0.5428, "least_and_most_buckling_of_a_column_A": [-0.68, 0.72], "volume_per_cation_site_A3": 22.74, "by_element": {"Al": {"coordination": 3.9, "bond_A": 1.886, "bader_charge_e": 2.5}, "Ta": {"coordination": 3.9, "bond_A": 1.951, "bader_charge_e": 2.52}, "Zn": {"coordination": 3.7, "bond_A": 2.013, "bader_charge_e": 1.11}, "N": {"coordination": 3.8, "bond_A": 1.921, "bader_charge_e": -2.15}}}, "gap_eV": {"r²SCAN+rVV10": 1.65, "HSE06": 2.52}}}, "changes": {"from": "AlN, stress-free", "the barrier to uniform reversal by the layered hexagonal structure, in meV per formula unit": {"r²SCAN+rVV10": -64.6, "r²SCAN": -62.2, "PBEsol": -61.0, "LDA": -62.6, "HSE06": -63.9, "methods_agree_on_the_sign": "yes"}, "the barrier on the lowest free path found, in meV per formula unit": {"r²SCAN+rVV10": -23.4, "r²SCAN": -23.9, "PBEsol": -22.8, "LDA": -22.8, "HSE06": -26.0, "methods_agree_on_the_sign": "yes"}, "the polarisation that reverses by the layered hexagonal structure, in μC/cm²": {"r²SCAN+rVV10": -7.6, "r²SCAN": -7.5, "PBEsol": -7.3, "LDA": -7.7, "methods_agree_on_the_sign": "yes"}}, "r²SCAN+rVV10_structure_at_the_top_by_the_layered_hexagonal_structure": {"cell_A": [[10.066, 0.0, 0.0], [0.0, 11.623, 0.0], [0.0, 0.0, 8.684]], "fractional_positions": {"Al": "0.9956 0.0034 0.9575; 0.1656 0.2543 0.9673; 0.9906 0.0014 0.4849; 0.1646 0.2540 0.4748; 0.9965 0.1674 0.7203; 0.1559 0.4198 0.7202; 0.9957 0.6649 0.1941; 0.1682 0.9244 0.1972; 0.9948 0.4984 0.4713; 0.9903 0.6617 0.7508; 0.1650 0.9214 0.7437; 0.3361 0.1661 0.2179; 0.5062 0.4091 0.2194; 0.5067 0.2478 0.4630; 0.3359 0.4904 0.9699; 0.5069 0.7527 0.9651; 0.5014 0.9254 0.2260; 0.5073 0.9190 0.7146; 0.8292 0.2527 0.9571; 0.6638 0.1625 0.2099; 0.6706 0.0026 0.4697; 0.8264 0.2521 0.4841; 0.6714 0.1602 0.7292; 0.8370 0.4187 0.7224; 0.6661 0.4958 0.9530; 0.8302 0.9187 0.2106; 0.6697 0.4938 0.4879; 0.8334 0.7563 0.4782; 0.6748 0.6658 0.7205; 0.8292 0.9170 0.7323", "Ta": "0.9974 0.1662 0.2217; 0.1522 0.7572 0.4714; 0.3356 0.1623 0.7229; 0.3349 0.6642 0.2192; 0.3363 0.6643 0.7217; 0.6735 0.6620 0.2223", "Zn": "0.1616 0.4213 0.2236; 0.9986 0.4898 0.9817; 0.1618 0.7535 0.9705; 0.3406 0.9998 0.9762; 0.5045 0.2542 0.9748; 0.3326 0.0022 0.4639; 0.5046 0.4102 0.7205; 0.3351 0.4767 0.4714; 0.5113 0.7557 0.4766; 0.6650 0.0005 0.9710; 0.8383 0.4167 0.2184; 0.8309 0.7547 0.9638", "N": "0.9998 0.9983 0.2207; 0.1689 0.2455 0.2202; 0.9977 0.1670 0.4705; 0.1568 0.4117 0.4900; 0.9988 0.0029 0.7218; 0.1588 0.2474 0.7202; 0.9993 0.1695 0.9707; 0.1745 0.4120 0.9527; 0.9992 0.5122 0.2453; 0.1639 0.7541 0.2271; 0.9933 0.6715 0.4722; 0.1487 0.9210 0.4711; 0.9968 0.5063 0.7044; 0.1637 0.7521 0.7141; 0.9985 0.6637 0.9714; 0.1562 0.9235 0.9684; 0.3313 0.0013 0.2217; 0.4997 0.2430 0.2316; 0.3286 0.1803 0.4743; 0.5130 0.4114 0.4542; 0.3329 0.9931 0.7166; 0.5062 0.2367 0.7038; 0.3248 0.1740 0.9640; 0.5027 0.4243 0.9846; 0.3422 0.5013 0.2092; 0.5012 0.7533 0.2099; 0.3285 0.6695 0.4695; 0.5076 0.9207 0.4723; 0.3277 0.5017 0.7306; 0.5080 0.7468 0.7296; 0.3412 0.6645 0.9701; 0.5026 0.9080 0.9669; 0.6679 0.9996 0.2343; 0.8294 0.2434 0.2202; 0.6712 0.1669 0.4698; 0.8307 0.4125 0.4867; 0.6705 0.9987 0.7055; 0.8357 0.2463 0.7195; 0.6742 0.1700 0.9682; 0.8242 0.4113 0.9528; 0.6653 0.5000 0.2200; 0.8394 0.7524 0.2346; 0.6759 0.6605 0.4679; 0.8355 0.9183 0.4677; 0.6728 0.5061 0.7200; 0.8334 0.7523 0.7092; 0.6611 0.6614 0.9741; 0.8413 0.9223 0.9732"}}, "run_times": ["one route's r²SCAN+rVV10 relaxations and elastic bands in our DFT code, with starts and steps from PET-MAD (96 atoms): 1,044 s on 8 vCPUs (Intel Xeon).", "a search for paths with PET-MAD, and its r²SCAN+rVV10 saddles in our DFT code, 2 runs (96 atoms): 2,691 to 5,371 s each on 16 vCPUs (Intel Xeon).", "r²SCAN+rVV10 single points in our DFT code, with a search for lower electronic states and Bader charges (96 atoms): 635 s on 8 vCPUs (AMD EPYC).", "the phases, bands and saddle relaxed again in r²SCAN, in our DFT code, with steps from PET-MAD (96 atoms): 496 s on 8 vCPUs (AMD EPYC).", "r²SCAN single points in our DFT code, with a search for lower electronic states (96 atoms): 230 s on 8 vCPUs (AMD EPYC).", "the phases, bands and saddle relaxed again in PBEsol, in our DFT code, with steps from PET-MAD (96 atoms): 567 s on 8 vCPUs (Intel Xeon).", "PBEsol single points in our DFT code, with a search for lower electronic states (96 atoms): 97 s on 8 vCPUs (Intel Xeon).", "the phases, bands and saddle relaxed again in LDA, in our DFT code, with steps from PET-MAD (96 atoms): 528 s on 8 vCPUs (AMD EPYC).", "LDA single points in our DFT code, with a search for lower electronic states (96 atoms): 369 s on 8 vCPUs (Intel Xeon).", "HSE06 single points in our DFT code, with a search for lower electronic states (96 atoms): 4,328 s on 16 vCPUs (Intel Xeon).", "r²SCAN+rVV10 single points in our DFT code, with a search for lower electronic states and Berry phases (96 atoms): 949 s on 8 vCPUs (Intel Xeon).", "r²SCAN single points in our DFT code, with a search for lower electronic states and Berry phases (96 atoms): 322 s on 8 vCPUs (AMD EPYC).", "PBEsol single points in our DFT code, with a search for lower electronic states and Berry phases (96 atoms): 223 s on 8 vCPUs (Intel Xeon).", "LDA single points in our DFT code, with a search for lower electronic states and Berry phases (96 atoms): 164 s on 8 vCPUs (Intel Xeon)."]}